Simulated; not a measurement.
{"formula": "Ca2MnTe3", "space_group": "Cmcm", "property": "lattice thermal conductivity", "of": {"temperature_K": 300}, "method": {"name": "harmonic phonons by finite displacements in r²SCAN+rVV10", "program": "Our DFT code for the forces and phonopy 4.13 for the interpolation, with our own scripts for the force constants and sums", "known_error": "In our tests of r²SCAN, 11 of 136 crystals with a measured structure had an imaginary mode, and in 7 crystals whose lowest mode was at 20i to 73i cm⁻¹, VASP's lay within 9 cm⁻¹ of it."}, "notes": ["Its magnetic state has less symmetry than its space group, as has any distortion that comes with it, which can split modes, and where it makes two kinds of one named point, the softer is listed.", "Wavevectors q are in the reciprocal axes of the conventional cell. After ≡ comes the shortest equivalent one.", "The values leave out spin–orbit coupling.", "The remaining notes are on the crystal's structure and ground state.", "Without a U, the gap in r²SCAN+rVV10 of a compound with moments on an open d shell can be several times too narrow.", "With spin–orbit coupling a gap in r²SCAN+rVV10 is usually too narrow, so it needn't be nearer the real one than the gap without.", "r²SCAN+rVV10 can choose the wrong magnetic order, or give one to a crystal that really has none."], "caution": "The crystal's structure or ground state is in some doubt; see the notes after the results.", "structure": {"cell": {"a": 4.328, "b": 14.289, "c": 11.849}, "sites": [["Ca", "4a", 0, 0, 0], ["Ca", "4c", 0, 0.2351, 0.25], ["Mn", "4c", 0, 0.5241, 0.25], ["Te", "4c", 0, 0.9079, 0.25], ["Te", "8f", 0, 0.3545, 0.5767]], "relaxed_in": "r²SCAN+rVV10", "starting_structure": "a calculated one from the Open Quantum Materials Database"}, "values": {"conductivity_W_per_m_K": null}, "ground_state": {"method": "r²SCAN+rVV10", "program": "our DFT code", "energy_above_hull_meV_per_atom": 83, "magnetic_order": "antiferromagnetic"}, "notes_on_the_results": {"notes": ["No conductivity was calculated, since the Boltzmann equation needs every phonon to be real.", "There are imaginary modes at 1 of the 8 wavevectors that were calculated. The lowest calculated mode is 10i cm⁻¹ at the zone-boundary point q = (1, 0, 0) ≡ (0, 1, 0). It has 70% of its kinetic energy on Te and 24% on Ca, and moves the atoms mostly along c. Ca moves furthest. So the crystal would probably distort at 0 K, unless zero-point motion prevents it. Heat can make such a structure stable, which harmonic phonons can't show.", "The remaining notes are on the crystal's structure and ground state.", "The ground state's band edges weren't searched for again with spin–orbit coupling, so its gap with that may be too wide."]}, "run_times": {"this_property": ["Our DFT code, r²SCAN+rVV10 single point, 97 runs (spin-polarised): from 22 s (24 atoms, 40 k-points) to 3.5 min (48 atoms, 20 k-points) on 16 vCPUs, summing to 2.5 h.", "Our DFT code, PBEsol+U single point (24 atoms, 12 k-points, spin-polarised): 18 s on 4 vCPUs (Intel Xeon).", "Our DFT code, PBEsol+U single point (24 atoms, 60 k-points, spin-polarised): 26 s on 16 vCPUs (Intel Xeon).", "Our DFT code, PBEsol+U relaxation (24 atoms, 12 k-points, spin-polarised, 5 steps): 24 s on 16 vCPUs (Intel Xeon).", "Our DFT code, PBEsol+U single point with band energies, 3 runs (24 atoms, 60 k-points, spin-polarised): from 32 s (bands at 10 k-points) to 2.1 min (bands at 69 k-points) on 16 vCPUs (Intel Xeon), summing to 3.5 min.", "Our DFT code, PBEsol+U DFPT permittivity and Born charges with their ground state (24 atoms, 24 k-points, further k-points of its own for the field's response, spin-polarised): 9.8 min on 16 vCPUs (Intel Xeon).", "phonopy, phonon spectrum and thermal properties from given force constants (12 atoms): 3 s on 4 vCPUs (AMD EPYC).", "phonopy, phonon density of states from given force constants (12 atoms): 2 s on 4 vCPUs (AMD EPYC).", "Together these used 43 vCPU-hours."]}}